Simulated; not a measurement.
{"formula": "Sc3In", "space_group": "P6_3/mmc", "property": "relaxed structure and formation energy", "method": {"name": "r²SCAN", "program": "dft", "known_error": "On alloys and other crystals with few anions or none in our tests, it missed measured formation enthalpies by 0.05 eV per atom and volumes by 1.5% on average."}, "notes": ["A learned potential took the relaxation's first steps, and DFT finished it. No distortion of lower symmetry was looked for, except any that an order of spins or orbitals brings, so the crystal may be unstable against one.", "The hull is built from a list of measured and predicted phases of these elements, in the same method. Most of those were relaxed by a learned potential and then loosely by DFT, which in a few left the potential's cell as it was.", "In our tests the cohesive energies of 22 transition metals missed by 0.4 eV per atom on average, and a compound carries its elements' errors in proportion.", "The states at the Fermi level are averaged over about 0.1 eV.", "r²SCAN can give a metal moments that are too large, or that the real one lacks, and can choose the wrong order."], "caution": "Some of these results are doubtful; see the notes after them.", "structure": {"cell": {"a": 6.402, "c": 5.215}, "sites": [["Sc", "6h", 0.8307, 0.6614, 0.25], ["In", "2c", "1/3", "2/3", 0.25]], "relaxed_in": "r²SCAN", "before_relaxation": {"source": "a measured one from the Crystallography Open Database", "space_group": "P6_3/mmc", "cell": {"a": 6.421, "c": 5.183}, "sites": [["Sc", "6h", 0.833, 0.666, 0.25], ["In", "2c", "1/3", "2/3", 0.25]]}}, "values": {"formation_energy_eV_per_atom": -0.382, "energy_above_hull_meV_per_atom": 0, "cohesive_energy_eV_per_atom": 4.0, "band_gap_eV": 0.0, "states_at_fermi_level_per_eV_per_atom": 0.77, "unenhanced_sommerfeld_coefficient_mJ_per_K2_per_mol_of_atoms": 1.83, "density_g_per_cm3": 4.48, "volume_Å3_per_atom": 23.14, "magnetic_order": "ferromagnetic", "kind_of_order_is_decided_in_this_method": true, "net_moment_μB_per_formula_unit": 1.88, "dimensions_of_bonding": 3, "is_polar": false, "nearest_neighbours_Å": {"Sc–Sc": 3.15, "Sc–In": 3.18}, "neighbours": {"Sc": "8 Sc (2 at 3.15, 4 at 3.21 and 2 at 3.25 Å) and 4 In (2 at 3.18 and 2 at 3.20 Å) [anticuboctahedron]", "In": "12 Sc (6 at 3.18 and 6 at 3.20 Å) [anticuboctahedron]"}, "lowest_mixture_of_other_formulas": [{"formula": "Sc2In", "space_group": "P6_3/mmc", "share_of_atoms": 0.75, "formation_energy_eV_per_atom": -0.477, "structure_is_from": "the Materials Project"}, {"formula": "Sc", "share_of_atoms": 0.25}], "energy_above_that_mixture_meV_per_atom": -24}, "measured": ["Measured at an unlisted temperature: a = 6.421 Å and c = 5.183 Å (Compton and Matthias, Acta Crystallographica 15, 94, 1962; COD 2310365). The relaxed volume is the same. In the measured cell, the relaxed fractional coordinates put every atom within 0.03 Å of its measured place.", "The measured magnetic order is ferromagnetic (quoted by Aguayo and Singh, arXiv:cond-mat/0205103, 2002).", "The measured net moment is 0.135 μB per formula unit, extrapolated to 0 K, by magnetisation measurements (Takeuchi et al., Memoirs of the Faculty of Science, Shimane University, 1983).", "A real order can be non-collinear, or repeat over a longer distance than any of the few arrangements that are calculated.", "A measured moment includes the orbital part, which a calculation without spin–orbit coupling leaves out.", "Measured: density 4.38 g/cm³ (hexagonal).", "Measured: saturation moment per atom 0.0338 μB.", "Measured: saturation moment per atom 0.038 μB (approximate).", "Measured: saturation moment per atom 0.03 μB.", "Measured: volume 23.13 Å³/atom (diffraction)."], "notes_on_the_results": {"notes": ["The formation energy is relative to hcp Sc (ferromagnetic in r²SCAN, unlike the real metal; the moments lower it by about 40 meV per atom) and tetragonal In.", "Learned potentials relaxed some other structures of this formula and put them higher, and DFT didn't calculate them, so one may still be lower. The nearest is in space group Pm-3m, and is estimated to lie about 30 meV per atom higher.", "The relaxed crystal is itself among the listed phases, one from the Materials Project, and the Materials Project or the COD lists a sample in its space group."]}, "run_times": {"relaxation_and_ground_state": ["r²SCAN single point, 7 runs (8 atoms): from 4 s (288 k-points, light settings) to 65 s (640 k-points, spin-polarised) on 4 vCPUs, summing to 3.5 min.", "r²SCAN single point, 8 runs (16 atoms, spin-polarised): from 24 s (144 k-points, light settings) to 1.9 min (320 k-points) on 16 vCPUs, summing to 7.0 min.", "r²SCAN relaxation, 3 runs (spin-polarised): from 18 s (8 atoms, 252 k-points, 5 steps) to 2.5 min (16 atoms, 108 k-points, 4 steps) on 16 vCPUs (AMD EPYC), summing to 4.2 min.", "r²SCAN single point with band energies (8 atoms, 640 k-points, bands at 116 k-points, spin-polarised): 13 s on 16 vCPUs (AMD EPYC).", "Together these used 3.3 vCPU-hours."]}}